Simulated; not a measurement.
{"formula": "Na2LuMoO4(PO4)", "space_group": "Ibca", "property": "relaxed structure and formation energy", "method": {"name": "r²SCAN", "program": "dft", "known_error": "On oxides and halides in our tests, it missed measured formation enthalpies by 0.07 eV per atom and volumes by 1% on average. Its competing phases and elements may have used any of our builds. Put on one zero, their energies agreed within 0.13 meV per atom in nine of ten, but about one magnetic run in fifty ended in another state."}, "notes": ["A learned potential took the relaxation's first steps, and DFT finished it. No distortion of lower symmetry was looked for, except any that an order of spins or orbitals brings, so the crystal may be unstable against one.", "The hull is built from a list of measured and predicted phases of these elements, in the same method. Most of those were relaxed by a learned potential and then loosely by DFT, which in a few left the potential's cell as it was.", "In our tests the cohesive energies of 22 transition metals missed by 0.4 eV per atom on average, and a compound carries its elements' errors in proportion.", "A label such as O1 counts that element's sites, in the structure's order.", "Our list of phases has no other structure of this formula, so none was compared.", "In a wide-gap oxide of Ti, V, Nb, Ta, Mo or W, the gap in r²SCAN is typically 0 to 15% below the measured edge of absorption, by our tests."], "structure": {"cell": {"a": 6.772, "b": 11.962, "c": 17.936}, "sites": [["Na", "16f", 0.0077, 0.0588, 0.1536], ["Lu", "8d", 0.25, 0.3207, 0], ["Mo", "8e", 0, 0.25, 0.3239], ["P", "8d", 0.25, 0.0676, 0], ["O", "16f", 0.0387, 0.1296, 0.7701], ["O", "16f", 0.0728, 0.1482, 0.0069], ["O", "16f", 0.214, 0.2278, 0.3802], ["O", "16f", 0.2402, 0.009, 0.5684]], "relaxed_in": "r²SCAN", "before_relaxation": {"source": "a calculated one from the Materials Project", "space_group": "Ibca", "cell": {"a": 6.824, "b": 12.056, "c": 18.171}, "sites": [["Na", "16f", 0.0108, 0.0576, 0.1537], ["Lu", "8d", 0.25, 0.3215, 0], ["Mo", "8e", 0, 0.25, 0.3243], ["P", "8d", 0.25, 0.0684, 0], ["O", "16f", 0.0421, 0.129, 0.77], ["O", "16f", 0.0729, 0.1494, 0.0071], ["O", "16f", 0.2142, 0.2257, 0.3812], ["O", "16f", 0.2392, 0.0088, 0.5679]]}}, "values": {"formation_energy_eV_per_atom": -2.692, "energy_above_hull_meV_per_atom": 19, "cohesive_energy_eV_per_atom": 5.63, "band_gap_eV": 4.55, "gap_is_direct": true, "least_direct_gap_eV": 4.55, "density_g_per_cm3": 4.35, "volume_Å3_per_atom": 13.97, "magnetic_order": "none", "dimensions_of_bonding": 3, "is_polar": false, "nearest_neighbours_Å": {"P–O": 1.53, "Mo–O": 1.75, "Lu–O": 2.22, "Na–O": 2.28}, "neighbours": {"Na": "6 O at 2.28 to 2.90 Å [1 more O at 3.23 Å]", "Lu": "8 O at 2.22 to 2.39 Å", "Mo": "4 O (2 at 1.75 and 2 at 1.79 Å) [MoO₄ tetrahedron]", "P": "4 O (2 at 1.53 and 2 at 1.54 Å)", "O1": "1 Mo at 1.75 Å and 2 Na at 2.28 and 2.66 Å", "O2": "1 P at 1.54 Å, 2 Lu at 2.22 and 2.39 Å and 1 Na at 2.87 Å", "O3": "1 Mo at 1.79 Å, 1 Lu at 2.24 Å and 1 Na at 2.90 Å", "O4": "1 P at 1.53 Å, 2 Na at 2.35 and 2.43 Å and 1 Lu at 2.38 Å"}, "shortest_distances_of_other_pairs_Å": {"Na–P": 3.21, "Na–Lu": 3.57, "Na–Na": 3.67, "Lu–Mo": 3.68, "Na–Mo": 3.72, "Lu–Lu": 3.78}, "lowest_mixture_of_other_formulas": [{"formula": "Na2MoO4", "space_group": "Fd-3m", "share_of_atoms": 0.538, "formation_energy_eV_per_atom": -2.239, "structure_is_from": "the Materials Project"}, {"formula": "LuPO4", "space_group": "I4_1/amd", "share_of_atoms": 0.462, "formation_energy_eV_per_atom": -3.261, "structure_is_from": "the Materials Project"}], "energy_above_that_mixture_meV_per_atom": 19}, "notes_on_the_results": {"notes": ["Through its 6 O, Na shares a face with 1 Lu, edges with 1 Na and 1 P, and corners with 2 Na (Na–O–Na 100°), 2 Lu, 3 Mo and 1 P. Through its 8 O, Lu shares faces with 2 Na, edges with 2 Lu and 2 P, and corners with 4 Na, 2 Mo and 2 P. Through its 4 O, Mo shares corners with 6 Na and 2 Lu. Through its 4 O, P shares edges with 2 Na and 2 Lu, and corners with 2 Na and 2 Lu.", "The formation energy is relative to bcc Na, hcp Lu (ferromagnetic in r²SCAN, unlike the real metal; the moments lower that metal by about 25 meV per Lu atom), bcc Mo, black P (measured enthalpies usually start from red P or else from white P, which lies higher) and O₂ molecules.", "The relaxed crystal is itself among the listed phases, one from the Materials Project, and the Materials Project or the COD lists a sample in its space group.", "No moments survive from a start with parallel spins.", "The band gap is direct, at the zone-boundary point k = (0, 0, 1). Here k is in the reciprocal axes of the conventional cell."]}, "run_times": {"relaxation_and_ground_state": ["The learned potential PET-MAD, first guess at the structure, which DFT may not use (52 atoms): 13 s on 4 vCPUs (Intel Xeon).", "r²SCAN single point, 2 runs (52 atoms): 14 s (16 k-points, spin-polarised) and 18 s (72 k-points) on 16 vCPUs.", "r²SCAN relaxation (52 atoms, 16 k-points, 6 steps): 13 s on 16 vCPUs (AMD EPYC).", "r²SCAN single point with band energies, 2 runs (52 atoms, 16 k-points): 12 s (bands at 14 k-points) and 20 s (bands at 36 k-points) on 16 vCPUs (AMD EPYC).", "Together these used 21 vCPU-minutes."]}}